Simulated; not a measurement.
{"formula": "Y2RuPt3Ga4", "space_group": "P-4m2", "property": "optical response and colour of a metal", "method": {"name": "r²SCAN", "program": "dft", "known_error": "In our tests on 21 metals, its reflectance near 633 nm missed the measured one by 4 percentage points in the median, but by 19 to 28 in copper, TiN and AuAl₂, and in an earlier test by 38 in VN."}, "notes": ["The spectrum is that of independent particles, without local fields or spin–orbit coupling. The free electrons' damping isn't calculated, but taken as 0.1 eV. The transitions between bands are smeared by 0.1 eV, and their lifetimes, which would smooth peaks and dips, are left out.", "A reflectance is a flat surface's at normal incidence, and the colour is that of its mirror reflection in daylight. They and ε are means over polarisations. The film is free-standing and has that mean ε, and the sunlight is AM1.5G. The sphere is far smaller than the wavelength, and a value for a range is a mean over photon energy.", "The lowest plasmon is taken as the first energy at which ε₁ rises through zero with an ε₂ under 2, or under 5 if that zero is sharp. The strongest peak of energy loss can lie far higher. Over 8 eV ε₁ often grazes zero, so the plasmon can be many eV wide, and another zero could have counted. Its energy hasn't been tested against measurement."], "structure": {"cell": {"a": 4.25, "c": 10.099}, "sites": [["Y", "2g", 0, 0.5, 0.2364], ["Ru", "1a", 0, 0, 0], ["Pt", "1b", 0.5, 0.5, 0], ["Pt", "2g", 0, 0.5, 0.6328], ["Ga", "1c", 0.5, 0.5, 0.5], ["Ga", "1d", 0, 0, 0.5], ["Ga", "2g", 0, 0.5, 0.8742]], "relaxed_in": "r²SCAN", "starting_structure": "a calculated one from the Alexandria database"}, "values": {"unscreened_plasma_energy_of_free_electrons_eV": 4.39, "least_unscreened_plasma_energy_over_polarisations_eV": 3.41, "polarisation_of_plasmon_and_onset": "across c", "lowest_plasmon_eV": 14.43, "interband_onset_eV": null, "reflectance_percent": {"450 nm": 54, "550 nm": 55, "633 nm": 54, "650 nm": 54}, "permittivity_at_633_nm": {"ε1": -2.2, "ε2": 18}, "interband_ε2": {"0.5 eV": 75, "0.75 eV": 33, "1 eV": 34, "1.25 eV": 24, "1.5 eV": 22, "2 eV": 18, "3 eV": 8.4, "5 eV": 6.5}, "plasmonic_quality_−ε1/ε2_at_633_nm": 0.12, "colour_CIELAB": {"L*": 79, "a*": 0, "b*": 1, "C*": 1}, "sunlight_absorbed_by_an_opaque_piece_percent": 40, "daylight_through_a_10_nm_film_percent": 26, "width_of_hyperbolic_range_eV": 0.0, "absorption_of_a_small_sphere_in_water_um2_per_um3": {"400 to 700 nm": 20, "700 to 1350 nm": 5.8}, "mean_interband_ε2_from_800_to_2500_nm": 33}, "ground_state": {"method": "r²SCAN", "program": "dft", "energy_above_hull_meV_per_atom": 26, "magnetic_order": "none"}, "notes_on_the_results": {"notes": ["The free electrons' plasma energy is 4.39 eV (4.8 across c and 3.4 along c). The plasmon is given for light polarised across c, where the crystal conducts best. That polarisation's ε₁ first rises through zero at 3.26 eV, but with an ε₂ of 7.7 that is too damped to count as a plasmon. The lowest zero that is sharp, or has little loss, is the plasmon at 14.43 eV.", "Up to 8 eV, the mean ε₂ of the transitions between bands has a local peak of 9.5 at 3.7 eV. For light polarised across c, the ε₂ of the transitions between bands is already over 1 at 0.3 eV, the lowest energy that is looked at, so no onset is given. A clear window, in which it stays under 1 just above the plasmon, is looked for only where the plasmon lies under 5 eV.", "Between 0.5 and 5 eV, a small sphere of it in water absorbs with its most prominent peak at 3.12 eV, where its cross-section for each volume is 41 μm² per μm³ and ε is −1.8 + 7.5i for the polarisation that absorbs most. By 5 eV that cross-section has risen further, to 63. The sphere's plasmon needs ε₁ near −3.5 and a small ε₂.", "From 4.80 eV to 5.96 eV, ε₁ is negative for one polarisation and positive for another, and that is the widest of several such stretches. But to count as hyperbolic it has to be larger in size than ε₂ in both, and no such range is 0.05 eV wide. Within that stretch it comes nearest at 5.76 eV, where ε is 1.1 + 6.6i across c and −1.6 + 6.9i along c."]}, "run_times": {"this_property": ["r²SCAN single point with independent-particle optics (10 atoms, 294 k-points, 147-point k-mesh for the optics, 160 bands, k·p interpolation between the k-points): 92 s on 4 vCPUs (AMD EPYC)."]}}